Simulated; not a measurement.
{"material": "amorphous InGaZnO₄", "defect": "Ni in place of Ga", "method": "These results are calculated by density functional theory, in the hybrid HSE06 unless a key names another functional. The film is modelled by 6 periodic cells, with no surface, which were chosen from 8 for a low energy and a wide gap. First the learned potential PET-MAD-S 1.6 quenched them from the melt at about 60 K/ps, with springs to keep hot anions from pairing. r²SCAN then aged each by keeping whichever of over 100 local disturbances lowered it, and r²SCAN+rVV10 relaxed it to zero stress. Plain r²SCAN then relaxed its atoms once more. Each site is a random Ga atom of a cell. The film only relaxes about the defect, and isn't melted or annealed with it, so an impurity that was there during growth may be bonded otherwise. Our plane-wave PAW DFT code relaxed each charge at fixed volume and spin, first in r²SCAN (500 eV) from distorted starts and from the neighbouring charges' structures, and then in HSE06 (450 eV) from the best of those, at the k-point (¼, ¼, ¼), with Γ too for the band edges. Spin–orbit coupling and zero-point motion are left out. Charged cells have Kumagai and Oba's correction, and vertical levels that of Gake et al., both in our own code, with the film's dielectric constants from perturbation theory in r²SCAN, at Γ in one to three of its cells.", "known_error": "In our tests, mostly on vacancies, H and main-group guests in oxides and nitrides, a site's thermodynamic level in HSE06 moved by 0.05 eV in VASP at the same structures (root mean square), by 0.2 in a cell four times as large, and by 0.2 with 60% more starts, which moved a mean of six sites by 0.1. Most hardly moved, and a few by 1 eV or more. Those starts moved HSE06's vertical levels by 0.4 eV, and formation energies in both HSE06 and r²SCAN by 0.2, apart from two sites in Si₃N₄. Where we compared them, HSE06's gaps of such cells lay from about 1.5 eV under measured ones (SiO₂ and AlN) to about 1 over (Nb₂O₅), so whether a level near an edge is in a real film's gap isn't settled.", "check_against_measurements": "In HSE06, eleven vertical levels in amorphous oxides were 0.9 eV from measured absorption, photoemission and detrapping energies (root mean square), which misses our bar of 0.6, though an absorption also has the attraction that these leave out. The error in a change was 1.2 eV, against 2.1 for predicting none. HSE06's thermodynamic levels in two silicate glasses failed against redox potentials in melts: under 80% of pairs were in order, and changes were worse than predicting none. A melt compensates each charge and these cells don't, and the errors follow the defect's charge, by about 1 eV for each unit.", "definitions": "A level is the Fermi level at which two relaxed charges are equal in energy, whatever barrier lies between them. A vertical level keeps the atoms of its first charge, and has no attraction between electron and hole. Each method's edges are its own highest filled and lowest empty levels of the same cell with nothing added. They can be tail states, and they and the film's own traps can lie on the miscoordinated atoms that a fast quench leaves. U is the level at which a charge gains an electron less that at which it loses one. It is given only at sites where every carrier is on or beside the defect, and the spin on the Ni changes in both steps with no bond between anions made or broken, so its mean needn't be the difference of the mean levels. A carrier counts as spread if under about half of it lies in a sphere of 15 atoms' volume. So small a cell can't hold a shallow, hydrogen-like state. A state with no unpaired electron is spin-restricted. Each method has its own state of each charge, which is the lowest that it found, except that one with a spread carrier has to be 0.7 eV lower to count, and one with a carrier trapped elsewhere 0.5 eV. Charges that weren't tried can be lower, as the film itself can trap further carriers. A bond is any contact within 0.45 Å of the covalent radii's sum that no third atom bridges at over 80°. Formation energies have the Fermi level at the method's own valence edge, and exchange atoms with fcc Ni and α-Ga. They leave out what the glass itself gained, where undoing the defect shows a gain. If the Ni held all the change, its formal valence would be the charge plus 3. An atom's spin or share is that in its Voronoi cell.", "charges_tried": ["+1", "0", "−1", "−2"], "site": "1 of 6", "place_angstrom": [8.26, 3.6, 6.56], "bonds_of_the_Ga_that_was_there_in_r2scan": "O at 1.82, O at 1.83, O at 1.86, O at 1.88 Å", "the_host_cells_atoms_by_number_of_bonds_in_r2scan": {"Ga": {"4": 6, "5": 8, "6": 1}, "In": {"5": 6, "6": 9}, "O": {"2": 1, "3": 20, "4": 38, "5": 1}, "Zn": {"4": 11, "5": 3, "6": 1}}, "structure_before_relaxing_made_from_the_r2scan_host": {"lattice_angstrom": [[10.942, -0.154, -0.306], [-0.154, 10.827, 0.158], [-0.302, 0.157, 10.75]], "positions_angstrom": {"Ga1": [3.92, 10.62, 8.98], "Ga2": [4.67, 2.75, 1.48], "Ga3": [8.18, 0.43, 5.32], "Ga4": [5.01, 9.77, 6.33], "Ga5": [0.41, 10.18, 9.8], "Ga6": [4.98, 7.7, 8.51], "Ga7": [7.88, 6.59, 10.1], "Ga8": [2.89, 10.76, 1.01], "Ga9": [5.82, 5.01, 3.67], "Ga10": [0.45, 5.38, 10.34], "Ga11": [8.92, 6.56, 2.73], "Ga12": [6.26, 7.88, 3.9], "Ga13": [7.44, 6.81, 6.64], "Ga14": [8.37, 9.06, 1.46], "In15": [-0.2, 1.94, 5.29], "In16": [5.55, 2.37, 5.08], "In17": [5.66, 10.84, 2.97], "In18": [5.35, 5.43, 0.11], "In19": [1.69, 7.91, 7.05], "In20": [1.86, 0.28, 6.72], "In21": [2.35, 1.67, 3.27], "In22": [3.07, 6.03, 2.58], "In23": [0.12, 4.09, 2.6], "In24": [2.75, 7.51, -0.29], "In25": [2.45, 4.02, 5.53], "In26": [0.57, 8.9, 2.4], "In27": [7.82, 9.44, 8.82], "In28": [8.68, 3.73, 10.2], "In29": [10.15, 1.23, 0.97], "O30": [9.84, 9.07, 9.24], "O31": [10.08, 5.34, 3.38], "O32": [4.79, 6.64, 4.02], "O33": [7.09, 9.92, 10.76], "O34": [3.82, 6.34, 9.24], "O35": [3.52, 3.52, 7.54], "O36": [9.29, 3.31, 8.1], "O37": [1.39, 9.42, 11.23], "O38": [9.79, 8.13, 3.26], "O39": [4.58, 4.26, 5.17], "O40": [9.6, 5.67, 9.81], "O41": [1.33, 4.12, 9.21], "O42": [6.87, 3.57, 4.03], "O43": [8.33, 0.29, 7.45], "O44": [0.33, 1.56, 7.42], "O45": [2.93, 1.9, 1.26], "O46": [1.66, 6.07, 0.93], "O47": [4.3, 7.04, 1.15], "O48": [4.81, 9.42, 4.46], "O49": [6.53, 3.07, 7.01], "O50": [3.78, 11.0, 7.17], "O51": [2.11, 4.25, 3.4], "O52": [8.77, 2.26, 5.42], "O53": [2.21, -0.34, 2.62], "O54": [9.93, 10.03, 1.48], "O55": [2.04, 1.89, 5.3], "O56": [8.43, 5.36, 6.09], "O57": [6.29, 0.52, 5.81], "O58": [7.02, 4.96, 10.36], "O59": [2.82, 0.84, 9.75], "O60": [5.72, 6.28, 7.21], "O61": [6.14, 7.41, 10.08], "O62": [4.22, 3.69, 10.53], "O63": [6.76, 8.94, 2.45], "O64": [2.45, 5.96, 6.43], "O65": [1.06, 6.87, 9.0], "O66": [7.18, 8.17, 5.47], "O67": [4.83, 4.52, 2.15], "O68": [5.95, 9.24, 7.88], "O69": [6.26, 1.79, 1.43], "O70": [7.18, 6.3, 3.23], "O71": [4.48, 1.68, 3.42], "O72": [1.47, 9.47, 5.53], "O73": [0.13, 1.08, 10.25], "O74": [8.47, 7.42, 11.72], "O75": [7.66, 0.65, 3.5], "O76": [-0.36, 7.47, 6.56], "O77": [9.75, 10.63, 5.23], "O78": [3.97, 8.96, 9.68], "O79": [1.44, 9.65, 8.36], "O80": [11.18, 1.84, 2.84], "O81": [5.44, 1.08, 9.13], "O82": [4.58, 10.18, 1.33], "O83": [0.31, 4.06, 5.92], "O84": [2.0, 7.68, 3.3], "O85": [8.15, 7.33, 8.29], "O86": [9.11, 3.06, 1.6], "O87": [3.84, 8.24, 6.88], "O88": [8.72, 1.49, -0.64], "O89": [0.32, 3.55, 0.58], "Zn90": [0.23, 3.51, 7.78], "Zn91": [1.79, 2.4, -0.31], "Zn92": [9.68, 1.3, 8.42], "Zn93": [5.19, 4.44, 7.19], "Zn94": [7.72, 2.47, 2.73], "Zn95": [6.65, 0.99, 10.67], "Zn96": [2.66, 5.19, 8.29], "Zn97": [6.65, 1.21, 7.69], "Zn98": [10.31, 8.85, 5.02], "Zn99": [5.57, 8.6, 0.63], "Zn100": [10.29, 5.62, 5.32], "Zn101": [4.0, 2.49, 9.1], "Zn102": [2.89, 9.17, 4.14], "Zn103": [4.2, 6.64, 5.83], "Zn104": [10.15, 7.34, 8.29], "Ni105": [8.26, 3.6, 6.56]}}, "gap_in_hse06_ev": 2.77, "gap_in_r2scan_ev": 1.57, "levels": [{"charges": "+1/0", "above_valence_edge_in_hse06_ev": 0.47, "below_conduction_edge_in_hse06_ev": 2.3, "above_valence_edge_in_r2scan_ev": -0.42, "notes_on_hse06": ["Here a carrier lies mainly on the film's atoms beyond the defect's first neighbours at charge +1, in a trap that the film has anyway or that the defect made."]}, {"charges": "0/−1", "above_valence_edge_in_hse06_ev": 1.85, "below_conduction_edge_in_hse06_ev": 0.92, "above_valence_edge_in_r2scan_ev": 1.32}, {"charges": "−1/−2", "above_valence_edge_in_hse06_ev": null, "below_conduction_edge_in_hse06_ev": null, "notes_on_hse06": ["Here there is no value, as a carrier is spread over the cell at charge −2."]}], "vertical_levels": [{"from_charge": "0", "to_charge": "−1", "above_valence_edge_in_hse06_ev": 2.93, "below_conduction_edge_in_hse06_ev": -0.16, "notes_on_hse06": ["Here it lies within the conduction band."]}, {"from_charge": "−1", "to_charge": "0", "above_valence_edge_in_hse06_ev": 0.8, "below_conduction_edge_in_hse06_ev": 1.97}], "states_in_hse06": [{"charge": "+1", "unpaired_electrons": 4, "carriers": "some trapped elsewhere in the film", "lowest_of_the_charges_tried_at_fermi_levels": "below 0.47 eV", "formation_energy_in_r2scan_ev": 3.79, "correction_included_in_hse06_ev": 0.16, "bonds_of_the_added_Ni": "O at 1.81, O at 1.84, O at 1.84, O at 1.89 Å", "atoms_with_most_spin": [{"atom": "Ni105", "spin": 2.13}, {"atom": "O75", "spin": 0.87, "from_the_added_atom_angstrom": 4.2, "bonds": "Ga at 2.09, Zn at 2.12, In at 2.19 Å"}, {"atom": "O36", "spin": 0.22, "from_the_added_atom_angstrom": 1.8, "bonds": "Ni at 1.84, Zn at 2.00, Zn at 2.07, In at 2.23 Å"}, {"atom": "O56", "spin": 0.21, "from_the_added_atom_angstrom": 1.8, "bonds": "Ni at 1.81, Ga at 1.85, Zn at 2.04 Å"}], "other_minima": [{"uncorrected_energy_over_this_in_hse06_ev": 0.0, "unpaired_electrons": 2}, {"uncorrected_energy_over_this_in_hse06_ev": 0.84, "unpaired_electrons": 0, "carriers": "on or beside the defect"}], "unpaired_electrons_tried_in_either_method": [0, 2, 4], "starts": {"HSE06": 3, "r²SCAN": 18}, "largest_force_ev_per_angstrom": 0.052, "relaxed_positions_of_atoms_that_moved_over_0.15_angstrom": {"Ga3": [8.22, 0.4, 5.56], "O63": [6.82, 9.04, 2.54], "Zn94": [7.67, 2.6, 2.62]}}, {"charge": "0", "unpaired_electrons": 3, "carriers": "on or beside the defect", "lowest_of_the_charges_tried_at_fermi_levels": "above 0.47 eV and below 1.85 eV", "formation_energy_in_r2scan_ev": 3.37, "bonds_of_the_added_Ni": "O at 1.81, O at 1.83, O at 1.85, O at 1.88 Å", "atoms_with_most_spin": [{"atom": "Ni105", "spin": 2.13}, {"atom": "O36", "spin": 0.21, "from_the_added_atom_angstrom": 1.8, "bonds": "Ni at 1.85, Zn at 1.99, Zn at 2.07, In at 2.24 Å"}, {"atom": "O56", "spin": 0.2, "from_the_added_atom_angstrom": 1.8, "bonds": "Ni at 1.81, Ga at 1.85, Zn at 2.03 Å"}, {"atom": "O52", "spin": 0.2, "from_the_added_atom_angstrom": 1.8, "bonds": "Ni at 1.83, Ga at 1.93, In at 2.08 Å"}], "other_minima": [{"uncorrected_energy_over_this_in_hse06_ev": 0.65, "unpaired_electrons": 1}], "unpaired_electrons_tried_in_either_method": [1, 3], "starts": {"HSE06": 3, "r²SCAN": 13}, "largest_force_ev_per_angstrom": 0.01}, {"charge": "−1", "unpaired_electrons": 2, "carriers": "on or beside the defect", "lowest_of_the_charges_tried_at_fermi_levels": "above 1.85 eV", "formation_energy_in_r2scan_ev": 4.69, "correction_included_in_hse06_ev": 0.11, "bonds_of_the_added_Ni": "O at 1.91, O at 1.91, O at 1.98, O at 2.02 Å", "atoms_with_most_spin": [{"atom": "Ni105", "spin": 1.77}], "unpaired_electrons_tried_in_either_method": [0, 2], "starts": {"HSE06": 1, "r²SCAN": 10}, "largest_force_ev_per_angstrom": 0.018, "relaxed_positions_of_atoms_that_moved_over_0.15_angstrom": {"Ga4": [5.15, 9.66, 6.29], "O56": [8.43, 5.54, 6.1], "O66": [6.83, 8.25, 5.59], "O75": [7.69, 0.58, 3.36], "Ni105": [8.26, 3.66, 6.4]}}, {"charge": "−2", "unpaired_electrons": 1, "carriers": "some spread over the cell", "bonds_of_the_added_Ni": "O at 1.91, O at 1.91, O at 1.97, O at 2.02 Å", "atoms_with_most_spin": [{"atom": "Ni105", "spin": 1.76}], "other_minima": [{"uncorrected_energy_over_this_in_hse06_ev": 0.0, "unpaired_electrons": 3}], "unpaired_electrons_tried_in_either_method": [1, 3], "starts": {"HSE06": 4, "r²SCAN": 12}, "largest_force_ev_per_angstrom": 0.014, "relaxed_positions_of_atoms_that_moved_over_0.15_angstrom": {"Ga4": [5.15, 9.66, 6.29], "O56": [8.42, 5.54, 6.09], "O66": [6.82, 8.26, 5.59], "O75": [7.7, 0.57, 3.35], "Ni105": [8.27, 3.66, 6.4]}}]}